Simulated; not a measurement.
{"formula": "I", "space_group": "Cmce", "property": "sound speeds, the Debye temperature, and rough estimates of the thermal conductivity", "method": {"name": "Christoffel's equation for sound, starting from the crystal as relaxed in LDA", "program": "dft", "run_in": "LDA", "by_quantity": ["Debye temperature, longitudinal speed of sound, transverse speed of sound: LDA, from the elastic constants"], "in_general": "The elastic constants, from strained cells in the ground state's own method, give the speeds and the Debye temperature. Cahill's model gives the conductivity of a glass, and Slack's formula a rough one for the crystal, with no scattering calculated and the anharmonicity guessed from Poisson's ratio. In our test on 51 measured crystals, with r²SCAN's elastic constants, Slack's was typically off by a factor of 2.6, either way. The ground state's own program gives the stresses. Our own scripts fit the elastic constants to them, and apply the published formulas.", "caveats": ["LDA has no long-range dispersion forces, so any speed that rests on contacts between neutral layers, chains or molecules is unsure."]}, "notes": ["LDA has no long-range dispersion forces, so any speed that rests on contacts between neutral layers, chains or molecules is unsure."], "structure": {"cell": {"a": 7.146, "b": 4.333, "c": 9.524}, "sites": [["I", "8f", 0, 0.1783, 0.123]], "relaxed_in": "LDA", "starting_structure": "a measured one from the Crystallography Open Database"}, "values": {"longitudinal_sound_speed_of_a_polycrystal_in_km/s": 2.5, "shear_sound_speed_of_a_polycrystal_in_km/s": 1.48, "Debye_mean_of_the_sound_speeds_in_km/s": 1.43, "highest_sound_speed_in_any_direction_in_km/s": 3.95, "lowest_sound_speed_in_any_direction_in_km/s": 0.85, "acoustic_impedance_of_a_polycrystal_in_MRayl": 14.3, "Debye_temperature_from_the_elastic_constants_in_K": 128, "least_lattice_thermal_conductivity_at_300_K_by_Cahill's_model_in_W/(m_K)": 0.27, "lattice_thermal_conductivity_at_300_K_by_Slack's_formula_in_W/(m_K)": 1.9}, "notes_on_the_results": {"notes": ["Sound, from the elastic constants by the DFT code's LDA: in a polycrystal 2.50 km/s lengthwise and 1.48 in shear, from a bulk modulus of 19.1 GPa, a shear modulus of 12.5 GPa and a density of 5.72 g/cm³. Its acoustic impedance is 14.3 MRayl.", "The three waves' speeds in km/s are 1.92, 1.20 and 0.85 along a; 2.76, 2.50 and 1.20 along b; 3.50, 2.76 and 0.85 along c. Over all directions they range from 0.85 to 3.95.", "Debye temperature: 128 K, from a mean speed of 1.43 km/s, which is over the single crystal's directions and weights the slowest waves most.", "Cahill's model gives 0.27 W/(m K) at 300 K for the conductivity that its lattice would have as a glass, which is roughly the least that it could have.", "Slack's formula gives 1.9 W/(m K) at 300 K, for 4 atoms in the primitive cell and a Grüneisen parameter of 1.42, which is only guessed from Poisson's ratio, 0.23. No scattering of phonons was calculated."]}, "run_times": {"this_calculation": ["LDA relaxation in a fixed cell for the elastic constants, 7 runs (4 atoms, 384 k-points): from 32 s (3 steps) to 67 s (4 steps) on 4 vCPUs (AMD EPYC), summing to 6.0 min."]}}